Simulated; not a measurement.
{"capacitor": "A film of polar (Pca2₁) HfO₂ (111), 6 cation planes thick, at the polar bulk's lattice, between Ru(0001) electrodes, with 1/2 N added for each outermost cation at the top face", "model": "It's a periodic stack at 0 K, which starts as one domain with abrupt, coherent interfaces, though the search may move their outermost anions. One slab of the electrode joins the film's top to the next image's bottom, which shorts the capacitor. The cell's area is 44.9 Å², each plane has 4 of the film's cations, and the electrodes are strained onto it. Unless a change is named, the film starts stoichiometric, with each face ending in a whole plane of O, one for each outermost cation. Its polar axis is at about 55° to its normal. Polarisation is counted from the cubic fluorite's, with every O kept between its two planes of cations.", "method": "Plane-wave PAW DFT in VASP 6.6.1 at 520 eV, with 4 irreducible k-points, Gaussian smearing of 0.15 eV and no spin. For each face the learned potential PET-MAD proposed structures, from a basin-hopping search of the registry and the outermost atoms' places, at one orientation of the electrode. Where it found several low ones, they were ranked by three DFT steps each, in a film of 4 cation planes whose middle was held as in the bulk. The whole stack's atoms and its third cell vector were then relaxed in r²SCAN+rVV10, with PET-MAD proposing the steps. Every other method is a single point on that structure. A barrier is the distance from the Fermi level to the film's band edge, extrapolated to its outermost cations along the straight line of the electrostatic potential at its middle's atoms, whose slope is the field. In a polar (001) fluorite that line is fitted with a tail from each face, which falls to 31% a plane, so its field is the one that the middle would have without the faces' distortions. r²SCAN+rVV10's edges are those of a crystal that repeats the film's middle, on a Γ-centred mesh and without spin–orbit coupling. Each other method's edges are those, moved by its difference from r²SCAN+rVV10 in the bulk. r²SCAN+rVV10, PBEsol, LDA and RPBE, whose gaps are too small, are each self-consistent in the whole stack, as is TASK, whose gap is wider. The values with HSE06's edges keep r²SCAN+rVV10's potential and Fermi level in the stack. The polarisation is the Berry phase of the crystal that repeats the middle, and the displacement field adds the electrons' response to the film's field, by PBEsol's optical permittivity. A layer's offset is null where it lacks a fifth or more of the bulk's anions. A contact is a pair within 1.2 times the sum of its covalent radii, and isn't a bond where anions lie between two metals.", "known_errors": "These ideal interfaces miss our marks against measured ones, which are rough, oxidised and full of defects. Our 52 barriers with HSE06's edges are a mean of 0.6 eV (28%) off, counting three that we couldn't calculate as wholly wrong, and their changes between electrodes 0.47 eV (94%), with 71% of signs right. In GaN the Fermi level always came out too near the valence band, by up to 1.2 eV. In our own tests, HSE06 in the whole stack differed from its edges alone by a mean of 0.15 eV, and by up to 0.7 (25%). An electrode twice as thick moved two stacks' barriers by up to 0.07 eV (3%), and Quantum ESPRESSO matched VASP's PBEsol barriers to a mean of 0.01 eV (under 1%). The barriers' changes on switching also miss our mark. Eight are a mean of 0.7 eV (130%) from measured ones, which is worse than guessing no change. SrRuO₃'s screening length on BaTiO₃ is 2.1 and 3.4 times two measured ones. An electrode twice as thick moved two stacks' changes by 0.05 eV (14 and 10%). The four built-in voltages that we checked against measurements were a mean of 1.3 V (about 190%) off, and two had the wrong sign. These energies have no measured values to be checked against. Faces of nearly the same energy can have very different barriers, and the search can miss a lower one. Between HfO₂, Hf₀.₅Zr₀.₅O₂ and ZrO₂ on one electrode, beyond the usual shift between those films, 30% of the barriers differed by over 0.25 eV (14% of their mean), and the worst by 2.5 eV, which can reverse the change on switching. So such a difference may come from the face that was found, and not from the film or electrode.", "numerical_checks": {"polarised_upwards": "The relaxation took 5 DFT points, and left a largest force of 0.023 eV/Å. A single point with spin ended with no moment over 0.05 µB. A finer k-mesh moves PBEsol's barriers by up to 0.016 eV (0.4% of its gap), and the voltage across the film from 0.318 to 0.334 V (by 5%).", "polarised_downwards": "The relaxation took 5 DFT points, and left a largest force of 0.016 eV/Å. A single point with spin, repeated with a tighter tolerance as it hadn't settled, ended with no moment over 0.05 µB. A finer k-mesh moves PBEsol's barriers by up to 0.006 eV (0.1% of its gap), and the voltage across the film from 0.153 to 0.162 V (by 6%)."}, "the_film's_bulk": {"lattice": "stress-free", "atoms_in_its_cell": 12, "that_cell's_r²SCAN+rVV10_edges_A": [5.221, 5.012, 5.035], "angles_deg": [90.0, 90.0, 90.0], "gaps_eV": {"r²SCAN+rVV10": 4.95, "PBEsol": 4.36, "LDA": 4.28, "RPBE": 4.54, "TASK": 5.82, "HSE06": 6.12}, "the_polar_phase's_r²SCAN+rVV10_polarisation_across_the_film_uC_per_cm2": 32.0, "its_PBEsol_optical_permittivity": 5.09}, "the_electrodes": {"crystal": "hcp Ru", "face": "Ru(0001)", "r²SCAN+rVV10_bulk_a_b_c_A": [2.699, 2.699, 4.255], "principal_strains_to_fit_the_film_percent": [2.1, -0.5], "atomic_planes": 6, "atoms_in_its_first_plane": {"Ru": 7}}, "on_switching": {"about": "Each polarity has its own lowest interfaces, so these include any change in their bonding or registry, which a real electrode may not follow. The effective screening length is ε₀ times the barrier's change over the displacement field's, and is negative where that bonding outweighs the imperfect screening.", "the_bottom_electrode": {"electron_barrier_with_the_polarisation_pointing_away_less_towards_it_eV": {"r²SCAN+rVV10": -0.15, "PBEsol": -0.13, "LDA": -0.12, "RPBE": -0.13, "TASK": -0.16, "the_methods_agree_in_sign": "yes", "PBEsol_on_a_finer_k-mesh": -0.13}, "r²SCAN+rVV10_effective_screening_length_A": -0.02}, "the_top_electrode": {"electron_barrier_with_the_polarisation_pointing_away_less_towards_it_eV": {"r²SCAN+rVV10": -0.02, "PBEsol": -0.04, "LDA": -0.04, "RPBE": -0.02, "TASK": -0.01, "the_methods_agree_in_sign": "too close to tell", "PBEsol_on_a_finer_k-mesh": -0.05}, "r²SCAN+rVV10_effective_screening_length_A": -0.003}, "built-in_voltage_as_the_top's_electron_barrier_less_the_bottom's_interpolated_to_no_displacement_field_V": {"r²SCAN+rVV10": 0.25, "PBEsol": 0.23, "LDA": 0.23, "RPBE": 0.23, "TASK": 0.28, "the_methods_agree_in_sign": "yes"}, "mean_of_the_two_electron_barriers_upwards_less_downwards_eV": {"r²SCAN+rVV10": -0.06, "PBEsol": -0.05, "LDA": -0.04, "RPBE": -0.05, "TASK": -0.08, "the_methods_agree_in_sign": "too close to tell"}, "energy_polarised_upwards_less_downwards_J_per_m2": {"r²SCAN+rVV10": -0.43, "PBEsol": -0.42, "LDA": -0.43, "RPBE": -0.36, "the_methods_agree_in_sign": "yes", "PBEsol_on_a_finer_k-mesh": -0.41}, "r²SCAN+rVV10_voltage_on_the_top_electrode_that_would_make_both_equally_stable_to_first_order_V": 0.64}, "what_the_change_does": {"about": "These are against the same capacitor with no change. The changed face was searched afresh, so they include any change in its reconstruction or registry, which can outweigh a small change's own effect. The N comes from N₂ at 0 K, with no zero-point energy or correction of the molecule's binding.", "without_the_change": "It stays polar, with 108% of the bulk's polarisation across its middle.", "polarised_upwards": {"outcome": "It stays polar, with 114% of the bulk's polarisation across its middle.", "shift_of_the_top's_electron_barrier_eV": {"r²SCAN+rVV10": 0.18, "PBEsol": 0.2, "LDA": 0.18, "RPBE": 0.19, "TASK": 0.21, "the_methods_agree_in_sign": "yes"}, "energy_of_the_change_eV_for_each_atom_added": {"r²SCAN+rVV10": -1.17, "PBEsol": -1.12, "LDA": -1.45, "RPBE": -0.46, "the_methods_agree_in_sign": "yes", "PBEsol_on_a_finer_k-mesh": -1.12}}, "polarised_downwards": {"outcome": "It stays polar, with 94% of the bulk's polarisation across its middle.", "shift_of_the_top's_electron_barrier_eV": {"r²SCAN+rVV10": 0.37, "PBEsol": 0.34, "LDA": 0.32, "RPBE": 0.35, "TASK": 0.42, "the_methods_agree_in_sign": "yes"}, "energy_of_the_change_eV_for_each_atom_added": {"r²SCAN+rVV10": -0.57, "PBEsol": -0.53, "LDA": -0.85, "RPBE": 0.04, "the_methods_agree_in_sign": "too close to tell", "PBEsol_on_a_finer_k-mesh": -0.55}}}, "polarised_upwards": {"outcome": "It stays polar, with 114% of the bulk's polarisation across its middle.", "between_the_outermost_cation_planes_A": 14.67, "barriers_at_the_bottom_and_top_eV": {"HSE06's edges on r²SCAN+rVV10's line-up": {"for_electrons": [2.59, 2.93], "for_holes": [3.56, 3.22]}, "r²SCAN+rVV10": {"for_electrons": [2.16, 2.51], "for_holes": [2.82, 2.47]}, "PBEsol": {"for_electrons": [1.88, 2.2], "for_holes": [2.52, 2.2]}, "LDA": {"for_electrons": [1.8, 2.11], "for_holes": [2.51, 2.2]}, "RPBE": {"for_electrons": [2.01, 2.33], "for_holes": [2.57, 2.25]}, "TASK": {"for_electrons": [2.67, 3.04], "for_holes": [3.19, 2.81]}, "PBEsol_on_a_finer_k-mesh": {"for_electrons": [1.88, 2.22], "for_holes": [2.52, 2.18]}}, "upward_field_in_the_film_MV_per_cm": {"r²SCAN+rVV10": 2.3, "PBEsol": 2.2, "LDA": 2.1, "RPBE": 2.2, "TASK": 2.6}, "r²SCAN+rVV10_in_the_middle": {"upward_polarisation_of_its_structure_at_no_field_uC_per_cm2": 36.5, "upward_displacement_field_uC_per_cm2": 37.5, "strain_across_the_film_percent": -0.1}, "r²SCAN+rVV10_cation_planes_from_the_bottom": {"height_A": [0.0, 2.95, 5.88, 8.82, 11.75, 14.67], "cations'_offset_above_their_layer's_anions_A": [0.16, 0.19, 0.19, 0.18, 0.19, 0.22], "that_offset_in_the_bulk_A": [0.17, 0.17, 0.17, 0.17, 0.17, 0.17], "states_at_the_Fermi_level_per_eV_and_cation": [0.089, 0.0045, 0.00022, 0.00015, 0.0029, 0.059], "cations'_mean_Bader_charge_e": [2.57, 2.66, 2.66, 2.66, 2.66, 2.58]}, "r²SCAN+rVV10_interfaces": {"bottom": {"outermost_cations_to_the_electrode's_first_plane_A": 2.9, "that_plane's_buckling_A": 0.14, "outermost_non-metals'_heights_beyond_those_cations_A": {"O": [0.73, 0.79, 0.85, 0.99]}, "contacts_from_the_film_to_the_electrode": [{"pair": "O–Ru", "per_nm2": 11.1, "shortest_and_mean_A": [1.98, 2.2]}, {"pair": "Hf–Ru", "per_nm2": 33.4, "shortest_and_mean_A": [2.98, 3.44]}], "Bader_charge_of_the_electrode's_nearer_half_e_per_nm2": 1.36, "outermost_non-metals'_mean_Bader_charges_e": {"O": -1.24}, "search": "Of 192 structures relaxed on PET-MAD, no other was distinct and low enough to try in DFT."}, "top": {"outermost_cations_to_the_electrode's_first_plane_A": 2.93, "that_plane's_buckling_A": 0.17, "outermost_non-metals'_heights_beyond_those_cations_A": {"N": [1.63, 1.8], "O": [-0.52, 0.72, 0.81, 0.93]}, "contacts_from_the_film_to_the_electrode": [{"pair": "N–Ru", "per_nm2": 13.4, "shortest_and_mean_A": [1.91, 2.01]}, {"pair": "O–Ru", "per_nm2": 6.7, "shortest_and_mean_A": [2.19, 2.2]}, {"pair": "Hf–Ru", "per_nm2": 29.0, "shortest_and_mean_A": [2.88, 3.42]}], "Bader_charge_of_the_electrode's_nearer_half_e_per_nm2": 3.49, "outermost_non-metals'_mean_Bader_charges_e": {"N": -1.14, "O": -1.27}, "search": "PET-MAD relaxed 192 structures, and DFT tried 4. In J/m² over the chosen one they had 0.00, 0.07, 0.11, 0.24 in r²SCAN+rVV10, roughly, and 0.00, 0.11, 0.13, 0.21 on PET-MAD."}}, "r²SCAN+rVV10_structure": {"formula": "O48Hf24N2Ru42", "cell_A": [[-3.471, 6.199, 0.0], [-7.237, 0.0, 0.0], [-1.608, 2.455, 30.976]], "only_these_atoms_are_printed": "those from 0.7 Å inside the outermost cations' planes to 3.7 Å outside", "atoms_x_y_z_A": "Ru -7.83 4.67 -2.96; Ru -5.80 2.92 -2.95; Ru -3.80 1.13 -2.93; Ru -6.32 0.35 -2.92; Ru -1.19 1.98 -2.90; Ru -3.27 3.80 -2.85; Ru -5.32 5.55 -2.81; O -7.80 4.46 -0.99; O -1.06 1.62 -0.85; O -5.58 1.09 -0.79; O -3.28 4.16 -0.73; O -5.45 5.31 -0.39; Hf -3.51 6.17 -0.12; Hf -5.14 3.18 -0.06; Hf -7.31 6.18 -0.01; Hf -8.89 3.22 0.19; O -3.48 1.98 0.51; O -5.00 5.48 14.07; O -8.57 3.62 14.15; Hf -6.70 4.32 14.56; Hf -3.18 4.31 14.59; Hf -0.98 1.33 14.65; Hf -4.75 1.35 14.88; O -6.62 0.09 15.38; O -2.77 1.69 15.47; O -4.85 3.44 15.60; N -7.37 5.49 16.30; N -7.81 2.65 16.47; Ru -1.93 1.58 17.51; Ru -8.45 4.24 17.52; Ru -10.51 5.97 17.54; Ru -3.99 3.36 17.61; Ru -5.88 5.15 17.64; Ru -4.46 0.70 17.66; Ru -6.35 2.40 17.68"}}, "polarised_downwards": {"outcome": "It stays polar, with 94% of the bulk's polarisation across its middle.", "between_the_outermost_cation_planes_A": 14.68, "barriers_at_the_bottom_and_top_eV": {"HSE06's edges on r²SCAN+rVV10's line-up": {"for_electrons": [2.74, 2.91], "for_holes": [3.37, 3.2]}, "r²SCAN+rVV10": {"for_electrons": [2.31, 2.48], "for_holes": [2.62, 2.45]}, "PBEsol": {"for_electrons": [2.01, 2.16], "for_holes": [2.34, 2.19]}, "LDA": {"for_electrons": [1.92, 2.08], "for_holes": [2.35, 2.19]}, "RPBE": {"for_electrons": [2.14, 2.31], "for_holes": [2.39, 2.23]}, "TASK": {"for_electrons": [2.83, 3.03], "for_holes": [2.98, 2.77]}, "PBEsol_on_a_finer_k-mesh": {"for_electrons": [2.01, 2.17], "for_holes": [2.35, 2.18]}}, "upward_field_in_the_film_MV_per_cm": {"r²SCAN+rVV10": 1.2, "PBEsol": 1.0, "LDA": 1.1, "RPBE": 1.1, "TASK": 1.4}, "r²SCAN+rVV10_in_the_middle": {"upward_polarisation_of_its_structure_at_no_field_uC_per_cm2": -30.2, "upward_displacement_field_uC_per_cm2": -29.7, "strain_across_the_film_percent": 0.1}, "r²SCAN+rVV10_cation_planes_from_the_bottom": {"height_A": [0.0, 2.92, 5.86, 8.8, 11.74, 14.68], "cations'_offset_above_their_layer's_anions_A": [-0.21, -0.16, -0.16, -0.16, -0.16, -0.17], "that_offset_in_the_bulk_A": [-0.17, -0.17, -0.17, -0.17, -0.17, -0.17], "states_at_the_Fermi_level_per_eV_and_cation": [0.12, 0.0056, 0.0003, 0.00013, 0.0018, 0.035], "nearest_phase_of_each_layer": ["polar downwards, but distorted", "polar downwards", "polar downwards", "polar downwards", "polar downwards", "polar downwards"], "cations'_mean_Bader_charge_e": [2.52, 2.66, 2.66, 2.66, 2.66, 2.62]}, "r²SCAN+rVV10_interfaces": {"bottom": {"outermost_cations_to_the_electrode's_first_plane_A": 2.81, "that_plane's_buckling_A": 0.17, "outermost_non-metals'_heights_beyond_those_cations_A": {"O": [-0.21, 0.63, 0.75, 0.8]}, "contacts_from_the_film_to_the_electrode": [{"pair": "O–Ru", "per_nm2": 6.7, "shortest_and_mean_A": [2.05, 2.1]}, {"pair": "Hf–Ru", "per_nm2": 31.2, "shortest_and_mean_A": [2.98, 3.36]}], "Bader_charge_of_the_electrode's_nearer_half_e_per_nm2": -0.68, "outermost_non-metals'_mean_Bader_charges_e": {"O": -1.27}, "search": "PET-MAD relaxed 192 structures, and DFT tried 4. In J/m² over the chosen one they had 0.00, 0.03, 0.13, 0.07 in r²SCAN+rVV10, roughly, and 0.00, 0.01, 0.10, 0.20 on PET-MAD."}, "top": {"outermost_cations_to_the_electrode's_first_plane_A": 3.09, "that_plane's_buckling_A": 0.27, "outermost_non-metals'_heights_beyond_those_cations_A": {"N": [2.03, 2.08], "O": [0.59, 0.7, 1.03, 1.34]}, "contacts_from_the_film_to_the_electrode": [{"pair": "N–Ru", "per_nm2": 13.4, "shortest_and_mean_A": [1.89, 1.95]}, {"pair": "O–Ru", "per_nm2": 8.9, "shortest_and_mean_A": [2.19, 2.27]}, {"pair": "Hf–Ru", "per_nm2": 26.7, "shortest_and_mean_A": [3.06, 3.52]}], "Bader_charge_of_the_electrode's_nearer_half_e_per_nm2": 5.13, "outermost_non-metals'_mean_Bader_charges_e": {"N": -1.0, "O": -1.24}, "search": "PET-MAD relaxed 192 structures, and DFT tried 4. In J/m² over the chosen one they had 0.00, 0.05, 0.17, 0.22 in r²SCAN+rVV10, roughly, and 0.00, 0.04, 0.10, 0.18 on PET-MAD."}}, "r²SCAN+rVV10_structure": {"formula": "O48Hf24N2Ru42", "cell_A": [[-3.471, 6.199, 0.0], [-7.237, 0.0, 0.0], [2.365, -1.844, 31.081]], "only_these_atoms_are_printed": "those from 0.7 Å inside the outermost cations' planes to 3.7 Å outside", "atoms_x_y_z_A": "Ru -8.11 2.17 -2.88; Ru -6.03 0.41 -2.85; Ru -2.84 3.90 -2.84; Ru -5.44 3.00 -2.82; Ru -3.39 1.30 -2.81; Ru -7.55 4.84 -2.78; Ru -4.77 5.79 -2.71; O -5.69 2.76 -0.80; O -7.74 4.56 -0.75; O -4.16 6.03 -0.63; Hf -5.82 4.79 -0.09; Hf -9.62 4.85 -0.06; Hf -7.45 1.86 0.03; Hf -3.98 1.90 0.12; O -2.08 2.66 0.21; O -5.68 0.66 0.55; O -7.28 4.18 14.10; Hf -1.77 2.96 14.58; Hf -5.54 2.99 14.62; Hf -6.84 6.13 14.70; O -5.14 0.88 14.79; Hf -7.15 0.00 14.81; O -5.08 5.00 15.26; O -7.30 2.00 15.37; O -9.69 4.59 15.70; O -2.64 1.60 16.01; N -7.24 4.91 16.71; N -5.06 2.82 16.76; Ru -5.52 4.54 17.61; Ru -10.18 5.39 17.73; Ru -6.27 1.71 17.75; Ru -3.43 2.63 17.78; Ru -8.25 3.61 17.81; Ru -1.51 1.00 17.81; Ru -4.19 0.14 17.88"}}, "run_times": ["r²SCAN+rVV10 relaxation of the film's bulk crystal in VASP (12 atoms): 676 s on 32 vCPUs (AMD EPYC).", "r²SCAN+rVV10, PBEsol, LDA, RPBE, TASK band edges of the film's bulk crystal in VASP (12 atoms): 71 s on 32 vCPUs (AMD EPYC).", "HSE06 band edges of the film's bulk crystal in VASP (12 atoms): 1,942 s on 32 vCPUs (AMD EPYC).", "r²SCAN+rVV10 Berry phases and PBEsol optical permittivity of the film's bulk crystal in VASP (12 atoms): 841 s on 32 vCPUs (AMD EPYC).", "r²SCAN+rVV10 relaxation of an electrode's bulk crystal in VASP (2 atoms): 217 s on 16 vCPUs (AMD EPYC).", "r²SCAN+rVV10 relaxation and single points of a molecule in VASP (2 atoms): 178 s on 16 vCPUs (AMD EPYC).", "search for an interface's structure with the learned potential PET-MAD, 4 runs (78 to 80 atoms): 379 to 440 s each on 32 vCPUs (AMD EPYC, Intel Xeon).", "first relaxation of a capacitor with the learned potential PET-MAD, 15 runs (90 to 116 atoms): 12 to 22 s each on 8 vCPUs (AMD EPYC, Intel Xeon).", "r²SCAN+rVV10 relaxation of a capacitor in VASP, with steps from PET-MAD, 15 runs (90 to 116 atoms): 874 to 3,377 s each on 32 vCPUs (AMD EPYC, Intel Xeon).", "r²SCAN+rVV10 single point of a capacitor in VASP, with Bader charges by critic2, 3 runs (114 to 116 atoms): 981 to 1,303 s each on 32 vCPUs (AMD EPYC, Intel Xeon).", "PBEsol, LDA, RPBE single points of a capacitor in VASP, 3 runs (114 to 116 atoms): 890 to 1,030 s each on 32 vCPUs (AMD EPYC, Intel Xeon).", "PBEsol single point of a capacitor in VASP, 3 runs (114 to 116 atoms): 1,177 to 1,308 s each on 32 vCPUs (AMD EPYC).", "r²SCAN+rVV10 single point of a capacitor with spin in VASP, 3 runs (114 to 116 atoms): 2,304 to 2,853 s each on 32 vCPUs (AMD EPYC, Intel Xeon).", "TASK single point of a capacitor in VASP, 3 runs (114 to 116 atoms): 881 to 1,049 s each on 32 vCPUs (AMD EPYC).", "r²SCAN+rVV10 band edges and Berry phase of a crystal that repeats the film's middle in VASP, 3 runs (12 atoms): 67 to 85 s each on 32 vCPUs (AMD EPYC, Intel Xeon).", "tighter r²SCAN+rVV10 single point of a capacitor with spin in VASP (116 atoms): 3,923 s on 32 vCPUs (Intel Xeon)."]}